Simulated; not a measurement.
{"formula": "Na5Co3F12", "space_group": "P-62m", "property": "magnetocrystalline anisotropy and orbital moments", "method": {"name": "r²SCAN with spin–orbit coupling, by second variation with a local stand-in for r²SCAN's exchange–correlation kernel in the spins' response", "program": "dft", "known_error": "On 20 ferromagnetic metals in our tests, given their measured structures and orders, it had the measured easy direction for 15 and the anisotropy constant within a factor of two for 10, but another order can reverse its sign."}, "notes": ["These values belong to the calculated collinear order, which may well not be the real one, and another order would have others.", "The finest k-mesh has 1,536 points, with 135 empty bands and a smearing of 0.1 eV.", "An element's sites are numbered as they come in the structure.", "The remaining notes are on the crystal's structure and ground state.", "r²SCAN+U can choose the wrong magnetic order, or give one to a crystal that really has none."], "caution": "The crystal's structure or ground state is in some doubt; see the notes after the results.", "structure": {"cell": {"a": 9.308, "c": 3.173}, "sites": [["Na", "2c", "1/3", "2/3", 0], ["Na", "3f", 0.2887, 0, 0], ["Co", "3g", 0.6659, 0, 0.5], ["F", "3f", 0.5326, 0, 0], ["F", "3f", 0.8048, 0, 0], ["F", "6k", 0.2051, 0.4453, 0.5]], "relaxed_in": "r²SCAN+U (U = 2.3 eV on Co)", "starting_structure": "a calculated one from the Alexandria database"}, "values": {"anisotropy_constant_MJ_per_m3": null}, "ground_state": {"method": "r²SCAN+U", "program": "dft", "energy_above_hull_meV_per_atom": 16, "magnetic_order": "ferromagnetic", "kind_of_order_is_decided_in_this_method": false}, "notes_on_the_results": {"notes": ["None of the figures below is given as a value, since it is an oxide or a halide that comes out as a metal, which is often false and then spoils the anisotropy.", "Spin–orbit coupling is added to the collinear state by second variation. In r²SCAN the spin moments within atomic spheres are Co 2.78, F1 0.11, F2 0.10, F3 0.07 μB. This calculation leaves out the U, so its moments and gap differ from the ground state's. The net spin moment gives μ₀M = 0.49 T.", "The spins come out lying in the plane at right angles to c. Along c they cost 0.61 meV per magnetic atom more, so K = −1.23 MJ/m³, to within about 0.03 from the k-points and their smearing.", "Orbital moments within atomic spheres, in second variation, with the spins along c and then along a, and positive where parallel to the atom's spin: Co 0.083 and 0.086 μB.", "The remaining notes are on the crystal's structure and ground state.", "The magnetic order is undecided, since the lowest states are too close to rank with confidence.", "The crystal comes out as a metal with its U, which suits insulators: a U favours moments, and an order of charges or orbitals that would open a gap can be missed."]}, "run_times": {"this_property": ["r²SCAN single point with force-theorem magnetic anisotropy, 2 runs (20 atoms, 192 k-points, spin-polarised): 2.1 min and 4.4 min (1,536-point k-mesh for the non-self-consistent bands) on 16 vCPUs (Intel Xeon).", "pymatgen, Ewald sums of magnetic dipoles: 1 s on 4 vCPUs (Intel Xeon).", "Together these used 1.7 vCPU-hours."]}}